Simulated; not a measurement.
{"material": "Pm-3m TbHg(110) on Fm-3m NbC(100)", "family": "joints between two conductors", "design": {"substrate": "NbC", "film": "TbHg", "fit": 1}, "method": "One abrupt interface between two stoichiometric slabs in vacuum, at 0 K, with the film strained to the substrate. Indices are on the axes of each space group's standard setting. Each crystal was relaxed beforehand in r²SCAN+rVV10 in VASP. The learned potential PET-MAD ranked its faces and endings, and with D3 chose the arrangement, and but for magnetic metals and some other magnets set the film's thinning and inner displacements and each slab's far face, which DFT holds as they are. r²SCAN+rVV10 in our DFT code (PAW, 480 eV, dipole correction) relaxed up to 6 Å on each side of the interface, and the same atoms of each slab alone, for up to three pairs of endings. The values are those of the pair with the highest work of separation less the cost of its two cuts, which is the potential's less what the bare slabs gain in DFT.", "check_against_measurements": {"summary": "The works were compared with published values for 30 pairs. The 6 pairs of solid elements, whose values rest on estimated surface energies, were 0.27 J/m² off (root mean square), but the 24 of a metal on a carbide, nitride or boride, mostly measured as liquid drops and then raised by 28% (the median by which the solid metals' calculated surface energies exceed their liquids' measured surface tensions), were 1.3 J/m² too high on average, and their differences hardly beat predicting none (1.15 against 1.26 J/m²). The work functions of 41 faces, nearly all of elements, were 0.31 eV off, and 0.11 eV too low on average. Works between other compounds, and the distance, are unchecked. About a fifth of the library was added after this comparison: most of its magnets, ordered alloys and semimetals, every crystal of over 24 atoms, and those with Pr, Nd or a noble gas.", "properties": {"work of separation": {"bar": "missed, with an error in a change of 1.18 J/m², against a bar of 0.45 and 1.44 for predicting no change", "least_change_taken_as_resolved": "1.45 J/m²"}, "contact potential": {"bar": "missed, with an error in a change of 0.41 eV, against a bar of 0.30 and 0.82 for predicting no change", "least_change_taken_as_resolved": "0.45 eV"}}}, "warnings": ["The 4f electrons of Tb are held in the core, as for a trivalent atom, by pslibrary's PAW files with an added f projector that was set by agreement with VASP.", "Nothing tests how far the two crystals would react in time, or whether this interface could be grown. Other faces, endings or oxygen contents can give very different values."], "caution": "Some of these results are doubtful; see the notes after them.", "substrate": {"formula": "NbC", "space_group": "Fm-3m", "lattice_lengths_A": [4.475, 4.475, 4.475], "face": "(100)", "cells_in_the_ending": 1, "outer_planes_before_relaxing": "NbC, NbC at 2.2 Å", "on_the_relaxed_bare_face": "each element's outermost atom lies at a depth of 0.0 Å for C and 0.2 Å for Nb", "bare_work_function_eV": 3.74}, "film": {"formula": "TbHg", "space_group": "Pm-3m", "lattice_lengths_A": [3.695, 3.695, 3.695], "face": "(110)", "cells_in_the_ending": 1, "outer_planes_before_relaxing": "TbHg, TbHg at 2.6 Å", "on_the_relaxed_bare_face": "each element's outermost atom lies at a depth of 0.0 Å for Tb and 0.0 Å for Hg", "note": "The lattice lengths are the unstrained crystal's, and the bare levels the strained film's.", "bare_work_function_eV": 3.68}, "fit": "3 cells of TbHg(110) on 6 of NbC(100), with [1-11] along [011], in 60.1 Å² and 102 atoms; the film is strained by +4.9% and −1.1% in the plane and −1.6% along its normal", "values": {"work_of_separation_J_per_m2": 2.21, "shortest_distance_across_A": 2.42, "contact_potential_eV": -0.07}, "standard_errors": {}, "definitions": {"work_of_separation_J_per_m2": "The energy to part the interface into two relaxed slabs, with the film still strained.", "shortest_distance_across_A": "The shortest distance between an atom of the substrate and one of the film.", "contact_potential_eV": "The film's work function less the substrate's, on the bare faces that join."}, "search": ["the learned potential PET-MAD, with D3's dispersion, relaxed 32 placings, and has a work of separation of 2.24 J/m² for this one", "NbC ends, before relaxing and in one cell of its face, in NbC, NbC at 2.2 Å", "TbHg ends, before relaxing and in one cell of its face, in TbHg, TbHg at 2.6 Å", "the potential has no spin, and was given Y in place of Tb"], "other_endings": [], "bonding": "shortest distance across 2.42 Å (Tb–C, the film's atom first); contacts within 1.17 times their covalent radii and 0.7 Å of both atoms' shortest: Tb–C 5.0 per nm² at 2.42–2.49 Å, Tb–Nb 1.7 per nm² at 3.19 Å, Hg–Nb 6.7 per nm² at 3.21–3.25 Å", "structure": {"cell_A": [[6.329, 0.0, 0.0], [0.0, 9.493, 0.0], [0.0, 0.0, 38.4]], "symbols": "Nb C Nb C Nb C Nb C Nb C Nb C Nb C Nb C Nb C Nb C Nb C Nb C Nb C Nb C Nb C Nb C Nb C Nb C Nb C Nb C Nb C Nb C Nb C Nb C Nb C Nb C Nb C Nb C Nb C Nb C Nb C Nb C Nb C Nb C Nb C Nb C Tb Hg Tb Hg Tb Hg Tb Hg Tb Hg Tb Hg Tb Hg Tb Hg Tb Hg Tb Hg Tb Hg Tb Hg Tb Hg Tb Hg Tb Hg", "substrate_atoms": 72, "positions_from_the_learned_potential_A": [[1.59, 1.58, 7.42], [0.0, 0.0, 7.21], [0.0, 9.49, 9.54], [1.58, 1.58, 9.49], [1.58, 1.58, 11.74], [0.0, 0.0, 11.74], [0.01, 0.0, 14.02], [1.58, 1.58, 13.99], [1.59, 1.58, 16.25], [0.0, 0.01, 16.21], [0.01, 0.03, 18.3], [1.58, 1.58, 18.57], [1.59, 4.75, 7.42], [0.0, 3.16, 7.21], [0.0, 3.16, 9.54], [1.58, 4.75, 9.49], [1.58, 4.75, 11.74], [0.0, 3.16, 11.74], [0.0, 3.17, 14.05], [1.58, 4.75, 13.97], [1.6, 4.75, 16.2], [0.0, 3.17, 16.26], [6.3, 3.18, 18.36], [1.6, 4.75, 18.57], [1.59, 7.91, 7.42], [0.0, 6.33, 7.21], [0.0, 6.33, 9.54], [1.58, 7.91, 9.49], [1.58, 7.91, 11.74], [0.0, 6.33, 11.74], [6.32, 6.33, 14.04], [1.59, 7.9, 13.98], [1.57, 7.91, 16.2], [6.33, 6.31, 16.24], [0.03, 6.3, 18.34], [1.56, 7.91, 18.58], [4.75, 1.58, 7.42], [3.17, 0.0, 7.21], [3.17, 9.49, 9.54], [4.75, 1.58, 9.49], [4.75, 1.58, 11.74], [3.16, 0.0, 11.74], [3.16, 0.0, 14.05], [4.75, 1.58, 13.96], [4.74, 1.59, 16.17], [3.17, 9.47, 16.26], [3.2, 9.48, 18.37], [4.75, 1.58, 18.47], [4.75, 4.75, 7.42], [3.17, 3.16, 7.21], [3.17, 3.16, 9.54], [4.75, 4.75, 9.49], [4.75, 4.75, 11.74], [3.16, 3.16, 11.74], [3.16, 3.17, 14.02], [4.75, 4.74, 13.99], [4.73, 4.75, 16.26], [3.16, 3.16, 16.21], [3.15, 3.14, 18.3], [4.71, 4.74, 18.56], [4.75, 7.91, 7.42], [3.17, 6.33, 7.21], [3.17, 6.33, 9.54], [4.75, 7.91, 9.49], [4.75, 7.91, 11.74], [3.16, 6.33, 11.74], [3.18, 6.33, 14.04], [4.75, 7.92, 13.99], [4.78, 7.91, 16.25], [3.17, 6.35, 16.24], [3.13, 6.36, 18.35], [4.78, 7.92, 18.56], [1.6, 1.58, 31.17], [4.76, 1.58, 31.19], [3.71, 9.49, 28.63], [2.66, 3.16, 28.65], [1.6, 1.58, 26.07], [4.76, 1.58, 26.07], [3.68, 0.04, 23.47], [2.67, 3.22, 23.54], [1.59, 1.58, 20.96], [4.75, 1.58, 20.9], [3.71, 4.74, 31.17], [0.54, 4.74, 31.19], [5.82, 3.16, 28.63], [4.77, 6.32, 28.65], [3.71, 4.74, 26.07], [0.54, 4.74, 26.07], [5.84, 3.12, 23.47], [4.76, 6.34, 23.59], [4.02, 4.72, 20.94], [0.78, 4.78, 21.05], [5.82, 7.9, 31.17], [2.65, 7.91, 31.19], [1.6, 6.32, 28.63], [0.55, 9.48, 28.65], [5.82, 7.9, 26.07], [2.65, 7.9, 26.07], [1.59, 6.32, 23.51], [0.52, 9.44, 23.54], [5.5, 7.93, 20.93], [2.41, 7.88, 21.05]], "relaxed_positions_A": [[1.59, 1.58, 7.42], [0.0, 0.0, 7.21], [0.0, 9.49, 9.54], [1.58, 1.58, 9.49], [1.58, 1.58, 11.74], [0.0, 0.0, 11.74], [-0.0, 0.0, 13.99], [1.58, 1.58, 13.95], [1.58, 1.58, 16.19], [0.0, 0.0, 16.2], [0.0, 0.04, 18.29], [1.58, 1.58, 18.54], [1.59, 4.75, 7.42], [0.0, 3.16, 7.21], [0.0, 3.16, 9.54], [1.58, 4.75, 9.49], [1.58, 4.75, 11.74], [0.0, 3.16, 11.74], [0.01, 3.17, 13.99], [1.58, 4.75, 13.96], [1.59, 4.73, 16.18], [-0.0, 3.17, 16.22], [6.3, 3.17, 18.33], [1.59, 4.76, 18.55], [1.59, 7.91, 7.42], [0.0, 6.33, 7.21], [0.0, 6.33, 9.54], [1.58, 7.91, 9.49], [1.58, 7.91, 11.74], [0.0, 6.33, 11.74], [6.33, 6.32, 14.0], [1.58, 7.91, 13.96], [1.58, 7.92, 16.18], [6.32, 6.32, 16.21], [0.03, 6.29, 18.31], [1.57, 7.9, 18.56], [4.75, 1.58, 7.42], [3.17, 0.0, 7.21], [3.17, 9.49, 9.54], [4.75, 1.58, 9.49], [4.75, 1.58, 11.74], [3.16, 0.0, 11.74], [3.16, -0.0, 13.99], [4.75, 1.58, 13.95], [4.75, 1.58, 16.16], [3.17, 9.49, 16.22], [3.19, 9.49, 18.33], [4.75, 1.58, 18.41], [4.75, 4.75, 7.42], [3.17, 3.16, 7.21], [3.17, 3.16, 9.54], [4.75, 4.75, 9.49], [4.75, 4.75, 11.74], [3.16, 3.16, 11.74], [3.17, 3.16, 13.99], [4.74, 4.75, 13.96], [4.73, 4.75, 16.2], [3.16, 3.16, 16.2], [3.16, 3.13, 18.29], [4.72, 4.73, 18.53], [4.75, 7.91, 7.42], [3.17, 6.33, 7.21], [3.17, 6.33, 9.54], [4.75, 7.91, 9.49], [4.75, 7.91, 11.74], [3.16, 6.33, 11.74], [3.16, 6.33, 14.0], [4.75, 7.91, 13.96], [4.76, 7.91, 16.2], [3.17, 6.33, 16.22], [3.14, 6.36, 18.31], [4.77, 7.93, 18.53], [1.6, 1.58, 31.13], [4.76, 1.58, 31.15], [3.71, 9.49, 28.6], [2.65, 3.16, 28.61], [1.6, 1.58, 26.03], [4.76, 1.58, 26.03], [3.67, 0.04, 23.46], [2.67, 3.23, 23.52], [1.59, 1.58, 20.96], [4.75, 1.58, 20.9], [3.7, 4.74, 31.13], [0.54, 4.75, 31.15], [5.82, 3.16, 28.6], [4.76, 6.32, 28.61], [3.7, 4.74, 26.03], [0.54, 4.74, 26.03], [5.85, 3.12, 23.46], [4.76, 6.33, 23.54], [4.03, 4.72, 20.92], [0.77, 4.77, 21.04], [5.81, 7.91, 31.13], [2.65, 7.91, 31.15], [1.6, 6.33, 28.6], [0.54, 9.49, 28.61], [5.81, 7.91, 26.03], [2.65, 7.91, 26.03], [1.59, 6.32, 23.5], [0.52, 9.42, 23.52], [5.49, 7.94, 20.92], [2.42, 7.89, 21.05]], "largest_force_eV_per_A": 0.028}, "notes_on_the_results": {"known_limit": "Where our DFT code holds a lanthanide's 4f shell in the core, it uses pslibrary's PAW files with an added f projector. That projector was set by agreement with VASP, so a repeat in VASP isn't wholly independent. "}, "run_times": ["structure search with the learned potential PET-MAD and D3 (102 atoms): 121 s on 16 vCPUs (AMD EPYC).", "r²SCAN+rVV10 relaxation of a slab in our DFT code, 3 runs (30 to 102 atoms): 30 to 772 s each on 16 vCPUs (AMD EPYC).", "r²SCAN+rVV10 single point of a slab in our DFT code, 3 runs (30 to 102 atoms): 38 to 296 s each on 16 vCPUs (AMD EPYC)."]}